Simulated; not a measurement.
{"formula": "LaAuSn2", "space_group": "P2_1/m", "property": "plasma frequency and Fermi velocity", "method": {"name": "r²SCAN", "program": "The DFT code and BoltzTraP2 26.3.1", "known_error": "In our tests on 28 metals, its plasma frequencies missed the measured ones by 13% in the median and were mostly too high, most of all in the magnets Fe and FeSn, at 1.7 and 2.6 times the measured."}, "notes": ["BoltzTraP2 interpolated the bands from 15609 irreducible k-points. The sums over the Fermi surface are at 300 K, without spin–orbit coupling. The plasma frequency is Drude's, unscreened. All electrons are taken to have one mean free path λ, which isn't calculated. Correlations that make electrons heavier are left out.", "The remaining notes are on the crystal's structure and ground state.", "r²SCAN puts grey tin, the reference for Sn, about 0.1 eV per atom too far below white tin, the metal (against the real difference in Mehl et al., arXiv:2010.07168). So a metal's formation energy can be about 0.1 eV too high for each Sn atom, as our fit to measured intermetallics also finds, with a wide scatter. That changes its energy above the hull only where elemental Sn is a competing phase."], "structure": {"cell": {"a": 4.657, "b": 4.653, "c": 10.055, "beta": 101.82}, "sites": [["La", "2e", 0.1147, 0.25, 0.2175], ["Au", "2e", 0.4264, 0.25, 0.6738], ["Sn", "2e", 0.3523, 0.25, 0.9317], ["Sn", "2e", 0.7816, 0.25, 0.4893]], "relaxed_in": "r²SCAN", "starting_structure": "a calculated one from the Alexandria database"}, "values": {"plasma_frequency_eV": 2.44, "rms_fermi_velocity_1e5_m_per_s": 5.62, "resistivity_times_mean_free_path_1e-16_ohm_m2": 53.7, "lowest_plasma_frequency_eV": 1.32, "highest_plasma_frequency_eV": 3.4, "resistivity_times_mean_free_path_along_best_axis_1e-16_ohm_m2": 31.0, "resistivity_times_mean_free_path_along_worst_axis_1e-16_ohm_m2": 131}, "ground_state": {"method": "r²SCAN", "program": "dft", "energy_above_hull_meV_per_atom": 12, "magnetic_order": "none"}, "notes_on_the_results": {"notes": ["The plasma frequency is 3.40 eV along b, 2.12 at 11° from the normal to the bc plane and 1.32 at 11° from c, with a root mean square of 2.44. On their own k-mesh, these sums have 0.19 states per eV and atom at the Fermi level.", "The resistivity times λ is 31.0 × 10⁻¹⁶ Ω m² along b, 62.8 at 10° from the normal to the bc plane and 131 at 10° from c, with a harmonic mean of 53.7."]}, "run_times": {"this_property": ["r²SCAN single point with band energies, 23 runs (8 atoms, 210 k-points): from 12 s (bands at 111 k-points) to 47 s (bands at 1,734 k-points) on 16 vCPUs (AMD EPYC), summing to 11 min.", "BoltzTraP2, band interpolation and Boltzmann transport, 4 runs (8 atoms): from 4 s (4 bands, 111 irreducible k-points) to 21 s (5 bands, 2,040 irreducible k-points) on 4 vCPUs (AMD EPYC), summing to 37 s.", "BoltzTraP2, band interpolation and Boltzmann transport, 2 runs (8 atoms, 5 bands): 99 s (5,588 irreducible k-points) and 14 min (15,609 irreducible k-points) on 32 vCPUs.", "Together these used 11 vCPU-hours."]}}